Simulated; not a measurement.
{"formula": "V3FeRu4", "space_group": "R-3m", "property": "magnetic ground state among collinear orders", "method": {"name": "r²SCAN", "program": "dft", "known_error": "On metals of V to Ni other than oxides and halides in our tests, it told rightly whether a magnet has a net moment or is an antiferromagnet in 82 of 96, made strong magnets' net moments 14% too large on average, and gave moments to 13 of 22 that have no magnetic order. Its competing phases and elements may have used any of our builds. Put on one zero, their energies agreed within 0.13 meV per atom in nine of ten, but about one magnetic run in fifty ended in another state."}, "notes": ["The moments are spins alone, and a site's is that within a sphere whose radius is about 0.4 of its atom's shortest bond.", "A label such as V1 counts that element's sites, in the structure's order.", "Moments that are too large can reverse the polarisation's sign, as they do in iron.", "In our tests r²SCAN made most magnetic metals' net moments too large, a few by over half. A weak moment can be several times too large, and even a large one may not be real."], "caution": "Some of these results are doubtful; see the notes after them.", "structure": {"cell": {"a": 4.22, "c": 20.703}, "sites": [["V", "3a", 0, 0, 0], ["V", "6c", 0, 0, 0.2457], ["Fe", "3b", 0, 0, 0.5], ["Ru", "6c", 0, 0, 0.122], ["Ru", "6c", 0, 0, 0.3722]], "relaxed_in": "r²SCAN", "starting_structure": "a calculated one from the Alexandria database"}, "values": {"magnetic_order": "ferrimagnetic", "kind_of_order_is_decided_in_this_method": true, "net_moment_μB_per_formula_unit": 2.93, "magnetisation_T": 0.32, "site_moments_μB": {"V1": -0.69, "V2": -0.44, "Fe": 3.29, "Ru1": 0.52, "Ru2": 0.21}, "spin_polarisation_at_fermi_level_percent": -86, "list_of_orders": [{"order": "parallel spins on Fe with V1 and V2 opposed", "energy_meV_per_magnetic_atom": 0}, {"order": "spins opposed in none of the Fe–Fe pairs at 4.22 Å and 1/4 at 7.31 Å", "energy_meV_per_magnetic_atom": 11.5}, {"order": "spins opposed in none of the Fe–Fe pairs at 4.22 Å and half at 7.31 Å", "energy_meV_per_magnetic_atom": 22}, {"order": "spins opposed in 2/3 of the Fe–Fe pairs at 4.22 Å and half at 7.31 Å", "energy_meV_per_magnetic_atom": 68}]}, "ground_state": {"method": "r²SCAN", "program": "dft", "energy_above_hull_meV_per_atom": 0}, "notes_on_the_results": {"notes": ["By their coarse meshes of k-points, the list's energies can be several meV off.", "The polarisation is averaged over about 0.1 eV, and is negative since it favours the minority spin.", "Spins are opposed in all of the Fe–V1 pairs at 4.22 Å and in all at 5.97 Å.", "This is the lowest state found from eight collinear starts. The list's distances and energies, per magnetic atom, are from rougher runs with fewer k-points, on the structure relaxed from parallel spins. With the two compared states relaxed and with the full k-points, the best other state of short period whose large spins aren't parallel (spins opposed in none of the pairs at 4.22 Å and half at 7.31 Å) lies 19.5 meV per magnetic atom higher. An order that turns over less often, as with two layers up and two down, or unevenly, as with one spin in four, lies closer to parallel spins, at +10.5 meV per magnetic atom with the full k-points, but isn't counted as the best other state. The list leaves out further states, from +68 up. The atoms that count as magnetic here are 1/3 of the V and all of the Fe."]}}